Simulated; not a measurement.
{"formula": "RbScIn2Cl6", "space_group": "R-3", "property": "band gap", "method": {"name": "HSE06, without phonons or spin–orbit coupling, but for the values that name the coupling", "program": "dft"}, "notes": ["Coordinates of k are in the reciprocal axes of the conventional cell."], "caution": "The crystal's structure or ground state is in some doubt; see the notes after the results.", "structure": {"cell": {"a": 8.134, "c": 15.987}, "sites": [["Rb", "3a", 0, 0, 0], ["Sc", "3b", 0, 0, 0.5], ["In", "6c", 0, 0, 0.2664], ["Cl", "18f", 0.0315, 0.2596, 0.5926]], "relaxed_in": "r²SCAN+rVV10", "starting_structure": "a calculated one from the Alexandria database"}, "values": {"band_gap_eV": 4.09, "gap_type": "indirect", "valence_top_at": "zone-boundary point k = (0, 0, 1.5)", "conduction_bottom_at": "zone-boundary point k = (0, 0.5, 1)", "least_direct_gap_eV": 4.18, "least_direct_gap_at": "zone-boundary point k = (0, 0, 1.5)", "band_gap_with_spin_orbit_eV": 4.08}, "ground_state": {"method": "r²SCAN+rVV10", "program": "dft", "energy_above_hull_meV_per_atom": 32, "band_gap_eV": 3.27, "magnetic_order": "none"}, "notes_on_the_results": {"notes": ["The gap with spin–orbit coupling is HSE06's, less the 0.01 eV that the coupling takes from the gap in r²SCAN on this structure.", "The remaining notes are on the crystal's structure and ground state.", "The crystal's relaxation moved far from the starting structure.", "The crystal's relaxation began in space group R3 with 10 atoms in the primitive cell, and ended within 0.03 Å of the higher symmetry of space group R-3."], "on_the_method": {"known_error": "In our tests on ten ionic halides to which it gave 4 to 6 eV, HSE06 was 1.1 to 2.6 eV narrower than the measured band gap."}}, "run_times": {"this_property": ["HSE06 single point with band energies (10 atoms, 3×3×3 k-mesh, bands at 3 k-points): 31 s on 16 vCPUs (Intel Xeon).", "r²SCAN single point, 2 runs (10 atoms): 9 s (50 k-points) and 22 s (162 k-points) on 4 vCPUs (Intel Xeon).", "r²SCAN single point with band energies, 2 runs (10 atoms, 50 k-points): 16 s (bands at 22 k-points) and 21 s (bands at 46 k-points) on 4 vCPUs (Intel Xeon).", "r²SCAN+SOC single point with band energies (10 atoms, 50 k-points, with a search for the band edges over many further k-points): 14 s on 16 vCPUs (Intel Xeon).", "Together these used 17 vCPU-minutes.", "Of these, the runs added for a study of the band edges with spin–orbit coupling (methods run: r²SCAN, r²SCAN+SOC) used 8.3 vCPU-minutes.", "A calculation may also rest on runs that weren't added for it."]}}